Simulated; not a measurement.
{"formula": "BaVTeO6", "space_group": "P-31c", "property": "effective masses", "method": {"name": "r²SCAN without spin–orbit coupling or phonons, as the bare bands' conductivity masses, averaged over each edge's carriers at 300 K", "program": "The DFT code and BoltzTraP2 26.3.1", "known_error": "We have no test on magnets or on bands as narrow as its electrons' and holes', whose masses depend strongly on the functional, and whose real carriers often hop as small polarons."}, "notes": ["A carrier's mass is the harmonic mean over directions.", "The distance to the next band is the least at one k-point, among the states within 0.1 eV of the edge.", "The masses are averaged over magnetic domains.", "The moments are held in their order, which a real crystal may have lost at 300 K. Another order, even of nearly the same energy, can halve or double a heavy mass.", "Values are capped at 50 mₑ. A heavier mass is only rough, and the interpolation's noise can make it far too light.", "The remaining notes are on the crystal's structure and ground state.", "r²SCAN can choose the wrong magnetic order, or give one to a crystal that really has none."], "caution": "Some of these results are doubtful; see the notes after them.", "structure": {"cell": {"a": 5.203, "c": 11.444}, "sites": [["Ba", "2b", 0, 0, 0], ["V", "2c", "1/3", "2/3", 0.25], ["Te", "2d", "2/3", "1/3", 0.25], ["O", "12i", -0.0002, 0.3983, 0.654]], "relaxed_in": "r²SCAN", "starting_structure": "a calculated one from the Alexandria database"}, "values": {"electron_mass_mₑ": 27, "electron_masses_by_direction_mₑ": {"in the ab plane": 19, "along c": "over 50"}, "electron_density_of_states_mass_mₑ": 18, "effective_density_of_conduction_states_at_300_K_per_cm3": 2e+21, "distance_to_the_next_conduction_band_of_its_spin_eV": 0.0, "hole_mass_mₑ": 6.6, "hole_masses_by_direction_mₑ": {"in the ab plane": 4.5, "along c": "over 50"}, "hole_density_of_states_mass_mₑ": 9.2, "effective_density_of_valence_states_at_300_K_per_cm3": 7e+20, "distance_to_the_next_valence_band_of_its_spin_eV": 0.0}, "ground_state": {"method": "r²SCAN", "program": "dft", "energy_above_hull_meV_per_atom": 55, "magnetic_order": "antiferromagnetic"}, "notes_on_the_results": {"notes": ["Electrons: 18.8 mₑ in the ab plane and 270 along c, with a harmonic mean of 27.2. Their density-of-states mass, with all bands and valleys, is 18.3 mₑ. At the edge's own wavevector, the next band of its spin lies 0.02 eV higher. Among the states within 0.1 eV of the edge, that vertical distance falls to zero.", "Holes: 4.47 mₑ in the ab plane and 190 along c, with a harmonic mean of 6.63. Their density-of-states mass, with all bands and valleys, is 9.16 mₑ. At the edge's own wavevector, the next band of its spin lies 0.02 eV lower. Among the states within 0.1 eV of the edge, that vertical distance falls to zero.", "The gap of these bands, 1.00 eV, is well under HSE06's, 3.17, but HSE06 can overstate the gaps of such compounds, so either may be the nearer.", "The magnetic cell is twice as large as the crystal's primitive cell. That folds the bands, so the next band can be the same one, brought from another wavevector.", "The remaining notes are on the crystal's structure and ground state.", "Without a U, the gap in r²SCAN of a compound with moments on an open d shell can be several times too narrow."]}, "run_times": {"this_property": ["r²SCAN single point with band energies, 4 runs (36 atoms, 96 k-points, spin-polarised): from 39 s (bands at 33 k-points) to 3.4 min (bands at 320 k-points) on 16 vCPUs (AMD EPYC), summing to 9.6 min.", "BoltzTraP2, band interpolation and Boltzmann transport (36 atoms, 12 bands, 138 irreducible k-points): 4 s on 4 vCPUs (Intel Xeon).", "Together these used 2.6 vCPU-hours."]}}